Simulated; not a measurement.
{"material": "amorphous Hf₅₈Ta₃₀Si₁₂ oxide", "nominal_atomic_percent": {"Hf": 18.41, "O": 68.25, "Si": 3.81, "Ta": 9.52}, "how_its_cells_were_made": "The learned potential PET-MAD-S 1.6 cooled 6 melts of about 104 atoms (starting temperature 3900 to 4500 K) at 87 to 99 K/ps, with its pressure corrected to DFT's, to 45% of their starting temperature, and then to 300 K in a few ps. VASP, in r²SCAN+rVV10 without spin, then relaxed each glass's atoms and volume at 0 K. Springs kept the hot anions from pairing. So fast a quench leaves more disorder than a real glass has, and the composition may really crystallise or unmix.", "cell": "Number 3 of 6. One cell's values scatter about the glass's.", "atoms_in_the_cell": {"Hf": 19, "O": 71, "Si": 4, "Ta": 10}, "structure": {"method": "A learned potential's quench, last relaxed in r²SCAN+rVV10 by our DFT code.", "cubic_cell_side_angstrom": 10.892, "positions_angstrom": {"Hf": [[8.63, 0.39, 5.74], [9.8, 2.15, 3.03], [3.73, 4.93, 0.25], [3.98, 4.41, 7.7], [4.23, 7.94, 6.21], [9.99, 8.38, 8.3], [7.25, 4.0, 1.29], [0.74, 4.67, 2.38], [0.71, 7.08, 5.1], [1.68, 6.54, 8.68], [10.65, 7.6, 0.77], [0.1, 4.0, 7.61], [9.1, 9.83, 2.63], [9.96, 4.05, 10.62], [7.44, 5.92, 9.07], [2.58, 9.9, 8.68], [7.47, 7.83, 4.41], [7.27, 3.82, 4.38], [6.67, 9.41, 7.73]], "O": [[10.17, 0.27, 4.03], [8.7, 4.22, 8.43], [3.48, 2.68, 2.83], [8.42, 2.07, 4.61], [3.68, 3.42, 9.59], [3.28, 3.86, 5.77], [0.49, 9.8, 8.28], [0.34, 7.22, 7.2], [9.42, 7.53, 5.36], [7.74, 5.72, 5.17], [2.97, 9.19, 10.5], [6.09, 8.81, 2.99], [4.14, 5.64, 2.4], [0.23, 6.3, 3.42], [4.83, 0.18, 2.93], [10.68, 3.07, 1.38], [4.84, 2.42, 7.64], [4.08, 0.49, 8.85], [8.68, 3.89, 2.82], [10.4, 5.63, 1.0], [0.57, 3.03, 3.86], [0.12, 5.22, 9.28], [10.18, 5.03, 6.02], [1.62, 0.77, 9.31], [2.72, 6.94, 5.1], [5.34, 3.63, 0.61], [6.76, 5.67, 2.36], [2.49, 10.82, 6.65], [6.6, 7.68, 0.65], [4.23, 7.02, 0.47], [0.95, 8.99, 4.71], [10.66, 2.71, 9.25], [6.45, 2.65, 2.74], [8.76, 1.75, 7.4], [7.98, 9.78, 0.86], [2.02, 4.52, 0.86], [3.75, 8.72, 2.21], [10.71, 9.32, 1.71], [4.01, 1.55, 5.23], [6.68, 7.81, 9.08], [1.72, 7.37, 1.16], [8.62, 9.62, 7.35], [0.49, 7.77, 9.79], [6.7, 1.72, 9.27], [5.36, 4.23, 4.34], [6.36, 8.12, 6.24], [1.9, 0.88, 4.08], [8.94, 8.03, 10.16], [10.51, 0.22, 6.48], [8.66, 6.66, 7.61], [4.58, 5.93, 6.5], [4.61, 9.61, 7.46], [2.77, 8.03, 7.74], [6.43, 0.33, 6.55], [4.12, 9.44, 4.81], [1.9, 4.89, 7.48], [9.47, 0.44, 9.7], [3.46, 5.82, 9.29], [6.08, 4.6, 8.58], [0.83, 2.27, 7.0], [6.87, 3.34, 6.25], [6.08, 1.07, 0.53], [5.27, 6.95, 4.17], [8.09, 5.24, 10.78], [2.32, 4.66, 3.75], [8.83, 0.88, 1.76], [8.0, 9.79, 4.53], [7.0, 10.08, 9.71], [8.6, 7.89, 2.77], [3.7, 1.49, 0.49], [8.32, 2.71, 0.09]], "Si": [[3.06, 8.15, 0.81], [7.41, 8.67, 10.55], [9.01, 6.14, 6.1], [4.66, 9.54, 3.32]], "Ta": [[0.06, 0.98, 8.4], [7.99, 0.71, 10.82], [2.5, 2.73, 4.4], [4.76, 1.89, 9.88], [5.51, 7.03, 2.1], [7.4, 2.92, 7.92], [4.92, 1.76, 1.98], [1.07, 10.71, 5.31], [3.98, 5.42, 4.45], [4.53, 0.72, 6.75]]}}, "density": {"method": "The volume that VASP's r²SCAN+rVV10 gave after the learned potential's quench.", "known_error": "It was 4% from the measured density (root mean square) in 45 oxide glasses and dense films.", "g_per_cm3": 8.29}, "thermal_conductivity": {"method": "Calculated by the harmonic theory of Allen and Feldman, in r²SCAN+rVV10 without spin, by our plane-wave PAW DFT code. That relaxed the cell's atoms again at its volume, to 0.003 eV/Å, and found its force constants by perturbation theory, at 500 eV and Γ. They were interpolated to 4×4×4 wavevectors, with the long-ranged forces of the Born charges. A mode's diffusivity sums its couplings to the others by the heat flux, and we gave that sum's delta function a Gaussian's standard deviation of 1.1 meV, which is four spacings of the lower half of the modes. The modes have Bose–Einstein statistics, and the structure is frozen at every temperature. Anharmonicity, the long free paths of sound waves, any electrons' heat and a film's interfaces are left out.", "known_error": "It usually reads low, and it failed its check on films. For about 55 bulk oxide glasses at room temperature, it gave a median 0.8 of the measured value, and 0.65 to 1.1 for eight in ten. About a quarter of those were measured as diffusivities, which we multiplied by our own heat capacities. For 19 oxide and nitride films the median was 0.8 too, but that range was 0.5 to 1.6, and it predicted the changes between one laboratory's films no better than assuming none. In–Zn and In–Ga–Zn oxides read 0.45 to 0.75, and no oxide of Hf or Zr could be checked. Other temperatures are nearly unchecked, and the cold values can be much lower still, as Si₃N₄'s was at 100 K.", "at_300_k_w_per_m_k": 0.813, "along_x_y_and_z_at_300_k_w_per_m_k": [0.767, 0.88, 0.793], "by_temperature_w_per_m_k": {"100 K": 0.405, "150 K": 0.553, "200 K": 0.667, "250 K": 0.751, "300 K": 0.813, "400 K": 0.895, "500 K": 0.942, "600 K": 0.971}}, "dielectric_response": {"method": "Perturbation theory in r²SCAN+rVV10 by our DFT code, on a shifted 2×2×2 mesh, with the ions' part from the harmonic modes at Γ. One soft mode can dominate that part in a cell.", "known_error": "These weren't themselves checked against measurements. In 356 oxide cells both constants were a median 2% above those of a method in VASP, whose static constant erred by about 25% against measured oxides. That one was 1.6 to 1.8 times too high for five of nine films with much La or Zr, and only 0.4 to 0.6 of the four highest measured constants, those of Nb₂O₅, SrTa₂O₆, LaLuO₃ and a bismuth borate.", "electronic_dielectric_constant": 4.21, "static_dielectric_constant": 17.0, "mean_born_charges_e": {"Hf": 5.08, "O": -2.39, "Si": 3.71, "Ta": 5.83}}, "run_times": ["r²SCAN+rVV10 relaxation, perturbation theory with a field and Allen–Feldman sums in our DFT code (104 atoms): 867 s on 16 vCPUs (AMD EPYC)."]}